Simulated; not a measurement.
{"film": "Mo3Si", "face": "Mo₃Si(110)", "precursor": "MoF6", "co_reactants": ["SiCl4", "H2"], "about": "A calculated cycle of thermal atomic layer deposition (ALD), in growth on one face of the film itself, so it says nothing of nucleation on another material. Its values are calculated, and use a measurement only where they say so. The precursor and the process may never have been tried, and volatility wasn't calculated. * marks an adsorbed species, (g) a gas and (s) a solid. Formulas show which atoms are joined, and no multiple bonds.", "caveat": "In rev-vdW-DF2's tests of this slab with Cl, CO and an adatom, a finer k-mesh than the energies' moved an energy of adsorption by up to 0.008 eV (0.5%), a wider cell (where the site was the same) by 0.005 eV (0.3%), and more held layers by 0.05 eV (3.1%), where the percentages are of those energies' mean size.", "series": ["Thermal ALD on Mo₃Si(110) with SiCl4 and then H2, in which the metal's precursor changes", "Thermal ALD on Mo₃Si(110) from MoF6, in which the co-reactant changes", "Thermal ALD from MoF6 and SiCl4 and then H2, in which the film or its face changes"], "conditions": "MoF6 at 10 Pa for 2 s, then SiCl4 at 100 Pa for 10 s, then H2 at 100 Pa for 10 s, each followed by 5 s in vacuum.", "method": {"slab": "The slab was cut from the crystal at rev-vdW-DF2's lattice (a = 4.891 Å), and is 6.7 Å thick, with its lowest 44% of atoms held and Si outermost. In rev-vdW-DF2 it had the lowest surface energy of 15 endings of 5 low-index faces that aren't polar, each in its smallest cell, at chemical potentials midway between those of the film's equilibria with its two neighbouring solids.", "dft": "Plane-wave PAW DFT in our DFT code. Each adsorbed fragment and each step was calculated alone on a slab about 11 to 14 Å wide. Learned potentials proposed poses and paths, and rev-vdW-DF2 gave the structures and the adsorbates' harmonic vibrations. r²SCAN+rVV10, optB88-vdW and RPBE are single points on those. optB88-vdW is close kin to rev-vdW-DF2, so their agreement shows little. RPBE has no dispersion, and can leave a molecule unbound on those structures, which acts as a false barrier to its landing, so its kinetics means little for bulky precursors.", "network": "The steps were listed by rule: the loss of each ligand, the scissions of small fragments, chosen transfers of H and of ligands, and the ways to volatile products. A step outside that list may be faster. A metal complex or silane that any of our cycles doses is taken only in the pose in which it lands, even where a step makes it on the face. Some have a form that is lower by 0.2 to about 2 eV, so such a step can be far too slow.", "rates": "Harmonic transition-state theory, on the adsorbates' own modes less a saddle's lowest, with those under 50 cm⁻¹ raised to that, and ideal gases with their full entropy. There's no tunnelling, and equivalent paths count once. Diffusion and a molecule's landing in its adsorbed state are assumed to have no barrier. An atom joins or leaves a solid, with no barrier, as a bare adatom. On a flat face a lone one usually lies well above the solid, so the last ligand may leave more easily at a real step or island. A metal atom can also do so with one of the face's O, as at a kink, and in a further run with one halogen. Either can give etching, which may or may not be real. Where DFT's layers of a compound film's own elements, or of Al or Zn, gather into islands, atoms also pass straight between those and the solids, which can speed etching as well as growth, though a step's values are a lone adatom's. Other atoms first have to leave theirs.", "simulation": "Our own mean-field rate equations, with 15 sites a nm² and nothing fitted to measurements, ran from the clean face for up to 100 cycles. Residues can go on building up for thousands, so even a growth that isn't marked as still changing may later fall, or stop. By-products never return, one with a metal, Si or B but no C or H leaves no faster than its vapour pressure in that functional allows (where it isn't also a reactant, and the calculated solids and 100 Pa of O2 can make it up; RPBE's is often many powers of ten above the others', and can give false etching), and the face keeps its structure. In a cycle, residues stay on top and block the face, and a solid that their chemical potentials favour is only noted. The precursor was also run by itself, on the steps that all its cycles on this face share, and once more with its metal's carbides, nitrides, oxides and phosphides free to grow and one atomic layer of the film within reach. Any carbon of its own can also become graphite, with no barrier, in a third such run, and in no other. In those three its own O, and its N except on a nitride, are crowded as its other fragments are. No other solid has a surface of its own, so the model can miss the growth of an oxide that ends a real window. The cycles ended sooner only where they repeated exactly, or were very slow to integrate. Any others are marked as still changing if their deposit varied by over 5% plus 0.005 atoms a nm² in the last 30, unless they swing. A swing's mean can depend on the time steps. The metal and each calculated compound of the film's two elements can grow, with no barrier to nucleation or to mixing, though a bare metal atom reaches a compound only through its pure solid, and one atomic layer of the earlier film can react in each cycle, or in the whole of a reactant's run by itself. Many windows rest on that depth. Si or B that nothing takes up stays adsorbed, so its dose limits itself by assumption. Bare foreign adatoms that are under 1e-20 a site name no solid, unless the face also holds islands of them, or bare carbon chains.", "crowding": "A fragment's binding weakens as in DFT's layers of it, or of one with the same two or more atoms other than H, and steeply beyond the densest, which a small cell can make too sharp for a large ligand. Any other, and NH3, is raised by the layer's spreading pressure times its van der Waals footprint, and if it's volatile by at most its binding. Any attraction in DFT's layers is left out, unless single atoms gather into islands. A gas with a calculated vapour pressure counts as volatile above 1e-4 Pa, a sharp switch that can itself start or stop the growth. Only this cycle's own layers lend their curves, so another cycle on this face may crowd the same fragment differently. A molecule that may lie on top of the layer takes almost no room, so one that evaporates slowly can pile up past a layer. A metal complex's saddle is raised as its reactants are, and any other by the mean of its two sides. There are no hydrogen bonds between unlike species, so NH3 and H2O are hindered too much. In 5678 of our rev-vdW-DF2 calculations of a fragment or a saddle in a layer of another, made after this rule was chosen, the mean rise was 0.52 eV, and 0.80 eV by this rule, whose mean error was 0.50 eV (77% of the rises' mean size). 40% of those layers were of O, CO, Cl or F, and 75% on pure metals. A full layer can jam, since a step's products need their whole size in it, which can give a false lack of growth. Growth can be very sensitive to those sizes: making one residue 7% smaller cut one cycle's a hundredfold, and giving fragments that differ only in H their own sizes, in place of one, moved some onsets by over 200 K, in several functionals alike. The model also assumes that H crowds only H, that bare metal atoms crowd only each other, that a co-reactant's own O, N, halogen, Si, B, Al or Zn species crowd only each other (but for O beside a halide or oxide precursor), and that all the rest crowd each other. In DFT's layers those groups do crowd each other. The assumption stands in for a real layer's defects and for reactions on top of it, so the groups' amounts can add up to more than a real face holds. One further run has a single group."}, "checks_against_measurements": ["This model missed our pass mark against published processes (70% of each outcome right, and temperatures within 50 K, better than guessing their median and 75% in order). So did an earlier version, whose cases guided its changes. It ran at its own doses, on flat faces, and is fitted to no case, but wasn't built blind to any. Growth counted, self-limited or not, at any temperature that the paper tried, unless one foreign solid stayed favoured. The figures are rev-vdW-DF2's. Its new cases are too few for a pass. Of 6 processes that grew the metal, it grew it in 3, but all of those are just old cases with one more dose. In 6 that grew an oxide or a nitride, it grew no metal, but nothing else either. For 7 precursors, its temperatures of decomposition were a mean 219 K from the published ones (42% of the absolute temperature; +162 K with its sign), or 120 K (23%; +40 K) if their carbon can become graphite, against 85 K for guessing their median. Many of the published ones are only upper bounds, and one is disputed. On the old cases, which are no test of the changes, it grew the metal in 19 of the 24 that did (RPBE in 4, and rev-vdW-DF2 in 2 if every adsorbate crowds every other), and wrongly in 3 of the 11 that didn't. It was off by 78 K (16%; +58 K) in 18 lowest reported temperatures of growth, against 47 K for guessing, and by 267 K (50%; +255 K) in 8 of decomposition, or 126 K (24%; +37 K) with graphite, against 86 K. Temperatures outside 50 to 650 °C count as those ends, and without graphite 9 of the 15 precursors didn't decompose below 650 °C. Most of the processes that grew the metal burn the ligands of Ru, Rh or Ir, and none confirms the model's growth from a chloride, or of a silicide or an aluminide.", "Against the tabulated enthalpies of 26 whole reactions of 12 precursors (halides, carbonyls and RuO₄), for each molecule of precursor, the mean absolute error was 1.57 eV (47% of the mean size) in rev-vdW-DF2, 1.59 (47%) in r²SCAN+rVV10, 1.94 (57%) in optB88-vdW and 1.76 (52%) in RPBE. Every one was too far uphill in every method, so the methods' spread doesn't show this error. VASP repeated three of them in all but RPBE, and was a further 0.05 to 0.36 eV uphill (2% to 13% of the error). In rev-vdW-DF2, 93 differences between them of over 0.3 eV (5.1 on average) were 15% off, and 95% had the right sign. So rev-vdW-DF2 missed our pass mark (0.5 eV and 15%). For 3 that burn two precursors' ligands, the mean absolute error was 5.53 eV (8.9% of the mean size) in rev-vdW-DF2, 4.46 (7.1%) in r²SCAN+rVV10, 5.67 (9.1%) in optB88-vdW and 4.88 (7.8%) in RPBE. So rev-vdW-DF2 missed our pass mark (the same).", "Against 15 barriers of small molecules on Ru, Rh, Ir and NiAl, derived from measurements (three are those of functionals that match molecular beams, one of them RPBE), the mean absolute error was 0.41 eV (46% of the mean size) in rev-vdW-DF2, 0.50 (55%) in r²SCAN+rVV10, 0.35 (39%) in optB88-vdW and 0.16 (18%) in RPBE. On average rev-vdW-DF2 put the 7 from the gas 0.56 eV (77%) too low, the 5 splittings on the surface 0.29 eV (31%) too low and the 3 recombinations 0.28 eV (22%) too high. In rev-vdW-DF2, 29 differences between them of over 0.2 eV (0.87 on average) were 58% off, and 86% had the right sign. So rev-vdW-DF2 missed our pass mark (0.2 eV and 25%, with differences under 50% off and 85% right in sign). RPBE met it. Trends between faces are barely tested. No measured case had a halogen, a precursor or a large ligand, or was on Mo or a silicide.", "Against 9 binding energies of H, O and small molecules on Ru, Rh and Ir, derived from measurements, the mean absolute error was 0.33 eV (29% of the mean size) in rev-vdW-DF2, 0.49 (43%) in r²SCAN+rVV10, 0.33 (29%) in optB88-vdW and 0.29 (25%) in RPBE. In rev-vdW-DF2, all of them were too strong. RPBE's error is mostly that of NH₃ and two alkanes, which it binds too weakly or not at all. In rev-vdW-DF2, 7 differences between them of over 0.2 eV (0.61 on average) were 25% off, and 100% had the right sign. So rev-vdW-DF2 missed our pass mark (0.2 eV and 25%, with differences under 50% off and 85% right in sign). Trends between faces are barely tested. No measured case had a halogen, a precursor or a large ligand, or was on Mo or a compound."], "this_network": {"fragments": 50, "steps": {"with a saddle": 65, "with no saddle on their lowest proposed path": 3, "with an estimated top": 1, "dropped, since a fragment of theirs falls apart by itself": 2}, "layers": 9}, "how_steps_are_given": "Each functional's list is the reaction energy and the barrier (electronic, in eV), and log10 of the rate constant per second at 200, 300 and 400 °C. All are for the bare face, and count from reactants that lie apart, so crowding changes them. A rate is the constant times each reactant's coverage, and a landing's is for one site at its dose's pressure. The bonds and the prefactor are rev-vdW-DF2's, and the prefactor goes with the electronic barrier at 300 °C. The lists of fastest steps rank only scissions, chosen transfers and desorption, and not additions or most other reverse steps, which may be faster.", "cycle": {"simulation": "rev-vdW-DF2's at 350 °C", "outcome": "self-limited growth, off the film's composition", "its last cycle's balance for each Mo atom, to two figures, without traces but with side reactions, which an endless supply of gas can make huge": "11 MoF6(g) + 2.5 SiCl4(g) + 8.2 H2(g) → Mo(s) + 10 MoF5(g) + 0.12 MoF4(g) + 2.5 SiF4(g) + 9.9 HCl(g) + 6.5 HF(g)", "route": "One closed route along that cycle's net flows, for one unit of Mo. Others run beside it, so its net reaction needn't be the balance. On balance this route takes up no SiCl4.", "net": {"reaction": "MoF6(g) + 3 H2(g) → Mo(s) + 6 HF(g)", "electronic energy, and free energy at 200, 300 and 400 °C with each gas at 1 bar, in eV": {"rev-vdW-DF2": [1.44, 0.23, -0.1, -0.42], "r²SCAN+rVV10": [1.54, 0.34, 0.01, -0.31], "optB88-vdW": [1.88, 0.67, 0.34, 0.02], "RPBE": [1.14, -0.07, -0.39, -0.71]}, "agreement": "The functionals disagree on the sign at 300 °C, where they differ by up to 0.73 eV, or 348% of its mean size.", "by_other_methods": {"about": "Enthalpy at 298 K, partly from measurement. The gases and the solid's free atoms are in each method, in Gaussians, with rev-vdW-DF2's vibrations. The atoms condense by their elements' measured enthalpies of sublimation (CRC Handbook, 2000), and a compound forms from its elements in rev-vdW-DF2. It has no spin–orbit coupling, whose lowering of a heavy atom would put deposition further downhill. No rate or simulation uses it. Against the tabulated enthalpies of 12 reductions of gaseous halides and oxides by H₂, the mean absolute error was 0.46 eV (20% of the mean size) in ωB97M-V, 0.55 (23%) in ωB97M(2) and 0.35 (15%) in CCSD(T). So ωB97M-V missed our pass mark (0.5 eV and 15%). On the 26 reactions by which the slabs' methods were checked, the mean absolute error was 0.72 eV (21% of the mean size) in ωB97M-V, 0.85 (25%) in ωB97M(2) and 0.32 (9.4%) in CCSD(T). On the 3 that burn ligands, the mean absolute error was 1.68 eV (2.7% of the mean size) in ωB97M-V, 1.68 (2.7%) in ωB97M(2) and 0.32 (2.1%) in CCSD(T) (on the 1 that gave a value). No scored case had Rh or Ir.", "enthalpy_at_25_°C_eV": {"CCSD(T)": -1.06, "ωB97M-V": -0.62, "ωB97M(2)": -0.22}}}, "doses": [{"dose": "MoF6", "sum": "MoF6(g) → Mo(s) + 6 F*", "steps": [{"step": "MoF6(g) → MoF6*", "rev-vdW-DF2": [-1.98, 0.0, 3.7, 3.7, 3.7], "r²SCAN+rVV10": [-2.59, 0.0, 3.7, 3.7, 3.7], "optB88-vdW": [-2.22, 0.0, 3.7, 3.7, 3.7], "RPBE": [-1.26, 0.0, 3.7, 3.7, 3.7]}, {"step": "MoF6* → MoF5* + F*", "rev-vdW-DF2": [-1.3, 0.56, 5.3, 6.4, 7.1], "r²SCAN+rVV10": [-1.1, 0.92, 1.5, 3.2, 4.4], "optB88-vdW": [-1.13, 0.66, 4.2, 5.5, 6.3], "RPBE": [-0.77, 1.03, 0.3, 2.2, 3.6], "bonds_at_the_saddle": "Mo–F 2.58 Å", "log10_prefactor": 11.3}, {"step": "MoF5* → MoF4* + F*", "note": "In DFT further bonds parted beyond its top.", "rev-vdW-DF2": [-0.73, 0.21, 11.0, 11.4, 11.7], "r²SCAN+rVV10": [-0.6, 0.23, 10.7, 11.2, 11.5], "optB88-vdW": [-0.73, 0.21, 10.9, 11.3, 11.6], "RPBE": [-0.98, 0.12, 12.0, 12.2, 12.3], "bonds_at_the_saddle": "Mo–F 2.96 Å", "log10_prefactor": 13.2}, {"step": "MoF4* → MoF3* + F*", "rev-vdW-DF2": [-0.45, 0.13, 11.2, 11.4, 11.6], "r²SCAN+rVV10": [-0.43, 0.14, 11.1, 11.3, 11.5], "optB88-vdW": [-0.45, 0.13, 11.2, 11.4, 11.6], "RPBE": [-0.55, 0.16, 10.8, 11.1, 11.3], "bonds_at_the_saddle": "Mo–F 3.04 Å", "log10_prefactor": 12.6}, {"step": "MoF3* → MoF2* + F*", "note": "In DFT further bonds parted beyond its top.", "rev-vdW-DF2": [-0.08, 0.08, 12.7, 12.9, 13.0], "r²SCAN+rVV10": [0.05, 0.09, 12.6, 12.8, 12.9], "optB88-vdW": [-0.08, 0.1, 12.5, 12.7, 12.8], "RPBE": [-0.26, 0.0, 13.0, 13.1, 13.1], "bonds_at_the_saddle": "Mo–F 2.54 Å", "log10_prefactor": 13.6}, {"step": "MoF2* → MoF* + F*", "rev-vdW-DF2": [-0.5, 0.07, 11.7, 11.8, 11.9], "r²SCAN+rVV10": [-0.52, 0.09, 11.5, 11.6, 11.7], "optB88-vdW": [-0.49, 0.08, 11.6, 11.8, 11.9], "RPBE": [-0.54, 0.09, 11.5, 11.6, 11.8], "bonds_at_the_saddle": "Mo–F 1.99 Å", "log10_prefactor": 12.4}, {"step": "MoF* → Mo* + F*", "rev-vdW-DF2": [0.46, 1.07, 0.5, 2.5, 3.9], "r²SCAN+rVV10": [0.5, 1.11, 0.0, 2.1, 3.6], "optB88-vdW": [0.44, 1.01, 1.1, 3.0, 4.3], "RPBE": [0.49, 1.1, 0.2, 2.3, 3.7], "bonds_at_the_saddle": "Mo–F 4.24 Å", "log10_prefactor": 11.9}, {"step": "Mo* → Mo(s)", "reaction_energy_eV": {"rev-vdW-DF2": -1.19, "r²SCAN+rVV10": -1.27, "optB88-vdW": -1.19, "RPBE": -1.09}}]}, {"dose": "H2", "sum": "3 H2(g) + 6 F* → 6 HF(g)", "steps": [{"step": "H2(g) → H2*", "times": "3", "rev-vdW-DF2": [-0.38, 0.0, 5.8, 5.7, 5.7], "r²SCAN+rVV10": [-0.45, 0.0, 5.8, 5.7, 5.7], "optB88-vdW": [-0.32, 0.0, 5.8, 5.7, 5.7], "RPBE": [-0.16, 0.0, 4.8, 4.7, 4.7]}, {"step": "H2* → 2 H*", "times": "3", "rev-vdW-DF2": [0.2, 0.24, 10.7, 11.1, 11.3], "r²SCAN+rVV10": [0.16, 0.26, 11.1, 11.4, 11.6], "optB88-vdW": [0.27, 0.27, 9.9, 10.4, 10.7], "RPBE": [0.3, 0.3, 9.7, 10.2, 10.6], "bonds_at_the_saddle": "H–H 1.39 Å", "log10_prefactor": 13.2}, {"step": "F* + H* → HF*", "times": "6", "rev-vdW-DF2": [1.04, 1.41, -1.0, 1.5, 3.3], "r²SCAN+rVV10": [1.08, 1.48, -1.9, 0.8, 2.7], "optB88-vdW": [1.06, 1.41, -1.1, 1.5, 3.2], "RPBE": [0.93, 1.42, -1.2, 1.3, 3.1], "bonds_at_the_saddle": "F–H 1.30 Å", "log10_prefactor": 13.8}, {"step": "HF* → HF(g)", "times": "6", "rev-vdW-DF2": [0.25, 0.25, 11.7, 12.1, 12.3], "r²SCAN+rVV10": [0.31, 0.31, 11.1, 11.5, 11.8], "optB88-vdW": [0.26, 0.26, 11.6, 12.0, 12.2], "RPBE": [0.01, 0.01, 13.0, 13.1, 13.1], "log10_prefactor": 14.2}]}]}, "competing_reactions": {"fastest_steps_of_each_reactant_and_ligand": {"MoF6*": [{"step": "MoF6* → MoF5* + F*", "values": "as above"}, {"step": "MoF6* + Si* → MoF5* + SiF*", "rev-vdW-DF2": [-1.22, 0.73, 4.2, 5.5, 6.5], "r²SCAN+rVV10": [-1.07, 0.99, 1.4, 3.3, 4.6], "optB88-vdW": [-1.09, 0.78, 3.7, 5.2, 6.2], "RPBE": [-0.75, 1.11, 0.2, 2.2, 3.7], "bonds_at_the_saddle": "Mo–F 2.15 Å, F–Si 2.27 Å", "log10_prefactor": 12.0}, {"step": "MoF6* + SiCl3* → MoF5* + SiCl3F*", "note": "Its top is the highest of several saddles.", "rev-vdW-DF2": [-0.42, 0.96, 0.4, 2.2, 3.5], "r²SCAN+rVV10": [-0.41, 0.98, 0.2, 2.0, 3.3], "optB88-vdW": [-0.3, 1.04, -0.4, 1.5, 2.9], "RPBE": [-0.13, 1.74, -7.9, -4.7, -2.4], "bonds_at_the_saddle": "Mo–F 1.94 Å, F–Si 2.41 Å", "log10_prefactor": 10.7}, {"step": "MoF6* → MoF6(g)", "rev-vdW-DF2": [1.98, 1.98, -5.2, -1.6, 0.8], "r²SCAN+rVV10": [2.59, 2.59, -11.7, -7.0, -3.8], "optB88-vdW": [2.22, 2.22, -7.8, -3.8, -1.0], "RPBE": [1.26, 1.26, 2.5, 4.7, 6.2], "log10_prefactor": 15.7}], "SiCl4*": [{"step": "SiCl4* → SiCl4(g)", "rev-vdW-DF2": [0.43, 0.43, 11.7, 12.3, 12.7], "r²SCAN+rVV10": [0.47, 0.47, 11.3, 11.9, 12.4], "optB88-vdW": [0.54, 0.54, 10.6, 11.3, 11.9], "RPBE": [-0.3, 0.0, 13.0, 13.1, 13.1], "log10_prefactor": 16.1}, {"step": "SiCl4* → SiCl3* + Cl*", "note": "Its top is the highest of several saddles.", "rev-vdW-DF2": [-1.21, 0.26, 9.4, 9.9, 10.2], "r²SCAN+rVV10": [-1.04, 0.35, 8.4, 9.1, 9.5], "optB88-vdW": [-1.14, 0.33, 8.7, 9.3, 9.7], "RPBE": [-0.78, 0.62, 5.5, 6.7, 7.5], "bonds_at_the_saddle": "Si–Cl 2.14 Å", "log10_prefactor": 12.2}], "H2*": [{"step": "H2* → H2(g)", "rev-vdW-DF2": [0.38, 0.38, 11.6, 12.2, 12.5], "r²SCAN+rVV10": [0.45, 0.45, 10.9, 11.5, 12.0], "optB88-vdW": [0.32, 0.32, 12.2, 12.6, 12.9], "RPBE": [0.16, 0.16, 13.0, 13.1, 13.1], "log10_prefactor": 15.5}, {"step": "H2* → 2 H*", "values": "as above"}, {"step": "H2* + F* → HF* + H*", "rev-vdW-DF2": [1.24, 1.24, 0.5, 2.7, 4.1], "r²SCAN+rVV10": [1.24, 1.26, -0.3, 1.9, 3.5], "optB88-vdW": [1.33, 1.33, -0.5, 2.2, 4.0], "RPBE": [1.23, 1.28, -0.4, 1.8, 3.4], "bonds_at_the_saddle": "H–H 1.05 Å, H–F 1.21 Å", "log10_prefactor": 13.6}]}, "the_precursor_alone": {"about": "One dose and purge of the precursor on the clean face at 400 °C, in rev-vdW-DF2's simulation.", "gases_given_off_less_taken_up_per_nm2": {"MoF6(g)": -9.8, "MoF5(g)": 5.2, "SiF4(g)": 3.8, "MoF4(g)": 0.13}, "left_on_each_nm2": {"F*": 18}, "one_of_its_routes": "MoF6(g) → MoF5(g) + F*", "steps": [{"step": "MoF6(g) → MoF6*", "values": "as above"}, {"step": "MoF6* → MoF5* + F*", "values": "as above"}, {"step": "MoF5* → MoF5(g)", "rev-vdW-DF2": [2.89, 2.89, -10.7, -5.5, -1.9], "r²SCAN+rVV10": [3.13, 3.13, -13.2, -7.6, -3.7], "optB88-vdW": [2.91, 2.91, -11.0, -5.7, -2.1], "RPBE": [1.48, 1.48, 4.3, 6.9, 8.6], "log10_prefactor": 19.9}]}, "by_thermodynamics": {"about": "Each reactant's most favourable overall reaction by itself or with the film, whatever its rate, among the calculated solids and this network's gases, by rev-vdW-DF2's free energy at 300 °C.", "MoF6": {"reaction": "3/2 Mo3Si(s) + MoF6(g) → 11/2 Mo(s) + 3/2 SiF4(g)", "electronic energy, and free energy at 200, 300 and 400 °C with each gas at 1 bar, in eV": {"rev-vdW-DF2": [-4.13, -4.45, -4.52, -4.59], "r²SCAN+rVV10": [-4.44, -4.76, -4.83, -4.9], "optB88-vdW": [-4.38, -4.7, -4.77, -4.84], "RPBE": [-3.94, -4.26, -4.34, -4.4]}, "agreement": "The functionals agree on the sign at 300 °C, where they differ by up to 0.49 eV, or 11% of its mean size."}, "SiCl4": "none", "H2": "none"}, "decomposition_in_the_gas": {"method": "Single points in Gaussian bases in our DFT code, on PBE0-D3(BJ) structures, for the single steps that a search with the learned potential OrbMol-v2 found likeliest. Saddles have transition-state theory's rates, and bonds that break without one a ceiling, from rejoining at every collision. The rates are for 10 Pa of the vapour in 100 Pa of N2, and are forward ones alone, so less is lost where the products rejoin. Surfaces, chains and routes of several steps aren't counted, and can be far faster. Against 5 measured rates of silanes' and aluminium alkyls' eliminations at high pressure, the rates were off by a mean factor of 18.1 in ωB97M-V, 19.8 in PBE0-D3(BJ) and 86.0 in r²SCAN-D4. As free-energy barriers, in ωB97M-V, 8 differences between them of over 0.2 eV (0.68 on average) were 29% off, and 100% had the right sign. So ωB97M-V missed our pass mark (tenfold, with differences under 50% off and 85% right in sign). No transition metal's rate was checked, nor the slowing at low pressure. These rates aren't in the simulation.", "MoF6": {"fastest_at_400_°C": "MoF6 → MoF5 + F", "log10 of a ceiling on the calculated channels' forward rate per second at 200, 300 and 400 °C": {"ωB97M-V": [-19.4, -12.8, -8.2], "PBE0-D3(BJ)": [-20.0, -13.2, -8.6], "r²SCAN-D4": [-26.0, -18.2, -12.8], "ωB97M(2)": [-21.4, -14.5, -9.6], "CCSD(T)": [-19.9, -13.2, -8.6]}}, "SiCl4": {"fastest_at_400_°C": "SiCl4 → SiCl3 + Cl", "log10 of a ceiling on the calculated channels' forward rate per second at 200, 300 and 400 °C": {"ωB97M-V": [-33.7, -25.2, -19.3], "PBE0-D3(BJ)": [-31.8, -23.6, -18.0], "r²SCAN-D4": [-31.6, -23.5, -17.9], "ωB97M(2)": [-33.3, -24.9, -19.1], "CCSD(T)": [-32.7, -24.4, -18.6]}}, "H2": {"fastest_at_400_°C": "H2 → 2 H", "log10 of a ceiling on the calculated channels' forward rate per second at 200, 300 and 400 °C": {"ωB97M-V": [-39.8, -31.6, -25.8], "PBE0-D3(BJ)": [-38.0, -30.1, -24.5], "r²SCAN-D4": [-39.4, -31.3, -25.6], "ωB97M(2)": [-39.8, -31.6, -25.8], "CCSD(T)": [-40.2, -31.9, -26.1]}}}}, "simulated_growth": {"about": "Simulated every 25 °C. Growth is the metal's atoms a nm² in the last cycle, and counts from 0.15. It's unlimited, as in chemical vapour deposition, if it's over 30 or if a dose of the precursor by itself still deposits over a quarter as much after 200 to 1,900 s of it, on the shared steps, which lack any traps or routes that this cycle's add. That deposit may then still be changing, by tenfold or more. What one reactant deposits otherwise is named at about that share, and etching is a net loss of the metal. Such rates assume an endless supply of gas. Self-limited growth needn't be saturated, since the cycle may clear the residues that stop a reactant by itself. A window is where growth is self-limited, the metal's share of the deposit is within 9 at.% of the film's, the precursor doesn't go on depositing with its residues, and no foreign solid is named. One is named only if it's favoured at the end of every dose (in unlimited growth, of the precursor's), among the elements and the incomplete set of compounds, nearly all binary, that were calculated. The face also has to hold over one atom a nm² of each of its foreign elements, even if only in whole ligands, so a solid may be favoured within a window too. Of several, the one that gains most for each of its atoms is named, though another may be more stable. All four functionals put every checked deposition from a halide, a carbonyl or RuO4 too far uphill, by about half of its enthalpy's mean size, so a lack of growth, or etching, may be false even where they agree.", "doubt": "Near or below the simulated amounts of F*, DFT's layers rebuild the face or react, so their saturation is unsure, and a real face may go on reacting.", "rev-vdW-DF2": {"outcomes": {"50 to 275 °C": "no growth of Mo3Si", "300 to 500 °C": "self-limited growth, off the film's composition", "525 °C": "etching", "550 to 650 °C": "etching; a dose converts or removes nearly all of the main solid within reach, so the amounts may depend on that assumed depth"}, "°C": [100, 150, 200, 250, 300, 350, 400], "Mo in a cycle": [0, 0, 0, 0.016, 0.16, 0.79, 1.7], "Si in a cycle": [-0.013, 0, 0, 0, 0, 0, 0], "Mo from the precursor alone": [0, 0, 0, 0, 0, 0, 0], "at_275_°C_where_the_cycles_give_no_growth": {"left_on_each_nm2": {"F*": 9.0}, "most_limiting_step": "MoF* → Mo* + F*, in the dose and purge of MoF6. Its barrier on the bare face is 1.07 eV. Made ten times faster both ways, it raises the growth a few cycles later from 0.05 to 0.35, the most of 19 tried that pile up no residue. Over the last 20 of 200 more cycles the mean growth is 0.35 with that haste, and 0.05 without. It makes a bare adatom, which real growth may not need."}}, "r²SCAN+rVV10": {"outcomes": {"50 to 325 °C": "no growth of Mo3Si", "350 to 475 °C": "self-limited growth, off the film's composition", "500 °C": "etching", "525 to 650 °C": "etching; a dose converts or removes nearly all of the main solid within reach, so the amounts may depend on that assumed depth"}, "°C": [100, 150, 200, 250, 300, 350, 400], "Mo in a cycle": [0, 0.054, 0, 0.013, 0.064, 0.32, 0.82], "Si in a cycle": [0, -0.011, 0, 0, 0, 0, 0], "Mo from the precursor alone": [0, 0, 0, 0, 0, 0, 0], "at_325_°C_where_the_cycles_give_no_growth": {"left_on_each_nm2": {"F*": 8.4}, "most_limiting_step": "MoF* → Mo* + F*, in the dose and purge of MoF6. Its barrier on the bare face is 1.11 eV. Made ten times faster both ways, it raises the growth a few cycles later from 0.14 to 0.73, the most of 22 tried that pile up no residue. Over the last 20 of 200 more cycles the mean growth is 0.73 with that haste, and 0.14 without. It makes a bare adatom, which real growth may not need."}}, "optB88-vdW": {"outcomes": {"50 to 300 °C": "no growth of Mo3Si", "325 to 475 °C": "self-limited growth, off the film's composition", "500 to 525 °C": "etching", "550 to 650 °C": "etching; a dose converts or removes nearly all of the main solid within reach, so the amounts may depend on that assumed depth"}, "°C": [100, 150, 200, 250, 300, 350, 400], "Mo in a cycle": [0, 0, 0, 0.02, 0.13, 0.61, 1.3], "Si in a cycle": [-0.016, 0, 0, 0, 0, 0, 0], "Mo from the precursor alone": [0, 0, 0, 0, 0, 0, 0], "at_300_°C_where_the_cycles_give_no_growth": {"left_on_each_nm2": {"F*": 9.3}, "most_limiting_step": "MoF* → Mo* + F*, in the dose and purge of MoF6. Its barrier on the bare face is 1.01 eV. Made ten times faster both ways, it raises the growth a few cycles later from 0.13 to 0.64, the most of 19 tried that pile up no residue. Over the last 20 of 200 more cycles the mean growth is 0.64 with that haste, and 0.13 without. It makes a bare adatom, which real growth may not need."}}, "RPBE": {"outcomes": {"50 to 400 °C": "no growth of Mo3Si", "425 to 575 °C": "self-limited growth, off the film's composition", "600 °C": "no growth of Mo3Si", "625 to 650 °C": "etching"}, "°C": [100, 150, 200, 250, 300, 350, 400], "Mo in a cycle": [0, 0.0056, 0, 0, 0, 0.017, 0.1], "Si in a cycle": [0, -0.011, 0, 0, 0, 0, 0], "Mo from the precursor alone": [0.0053, 0, 0, 0, 0, -0.005, -0.017], "earlier_cycles_that_did_grow_where_the_last_doesn't,_if_ten_or_more": {"200 °C": 11}, "at_400_°C_where_the_cycles_give_no_growth": {"left_on_each_nm2": {"F*": 5.2, "Mo*": 0.081}, "most_limiting_step": "F* + H* → HF*, in the dose and purge of H2. Its barrier on the bare face is 1.42 eV. Made ten times faster both ways, it raises the growth a few cycles later from 0.1 to 0.51, the most of 6 tried that pile up no residue. Over the last 20 of 200 more cycles the mean growth is 0.51 with that haste, and 0.1 without."}}, "rev-vdW-DF2, if every adsorbate crowds every other": {"50 to 325 °C": "no growth of Mo3Si", "350 to 500 °C": "self-limited growth, off the film's composition", "525 °C": "etching", "550 to 650 °C": "etching; a dose converts or removes nearly all of the main solid within reach, so the amounts may depend on that assumed depth"}, "rev-vdW-DF2, if a metal atom can join or leave the film with one halogen, as at a kink": {"50 to 100 °C": "no growth of Mo3Si", "125 to 300 °C": "self-limited growth, off the film's composition", "325 to 350 °C": "etching", "375 to 650 °C": "etching; a dose converts or removes nearly all of the main solid within reach, so the amounts may depend on that assumed depth"}}, "one_simulated_cycle": {"about": "Cycle 3 of rev-vdW-DF2's simulation at 350 °C, on each nm². Only the largest amounts are given.", "doses": [{"dose": "MoF6", "gases_given_off_less_taken_up": {"MoF6(g)": -8.8, "MoF5(g)": 8.0, "MoF4(g)": 0.097}, "left_after_its_purge": {"F*": 18}, "change_in_solids": {"Mo(s)": 0.8}}, {"dose": "SiCl4", "gases_given_off_less_taken_up": {"SiCl4(g)": -2.0, "SiF4(g)": 1.9, "SiClF3(g)": 0.017, "MoCl4(g)": 0.0096}, "left_after_its_purge": {"F*": 9.9, "Cl*": 4.9, "MoCl3*": 0.88, "MoCl2*": 0.13}, "change_in_solids": {"Mo(s)": -1.0}}, {"dose": "H2", "gases_given_off_less_taken_up": {"HCl(g)": 7.8, "H2(g)": -6.5, "HF(g)": 5.1}, "left_after_its_purge": {"F*": 4.8}, "change_in_solids": {"Mo(s)": 1.0}}]}, "simulated_window_up_to_400_°C": {"rev-vdW-DF2": "none", "r²SCAN+rVV10": "none", "optB88-vdW": "none", "RPBE": "none", "agreement": "No functional has one.", "rev-vdW-DF2, if every adsorbate crowds every other": "none", "rev-vdW-DF2, if a metal atom can join or leave the film with one halogen, as at a kink": "none", "self-limited growth, without the window's other conditions": {"rev-vdW-DF2": "300 to 400 °C", "r²SCAN+rVV10": "350 to 400 °C", "optB88-vdW": "325 to 400 °C", "RPBE": "none"}}}